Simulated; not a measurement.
{"formula": "MgCd2ZnTe4", "space_group": "I-4", "property": "surface energy and band edges", "of": {"face": "(1 0 2)", "terminations": ["Te, with MgCd2ZnTe3 at 0.12 Å beneath it as cut", "MgCd2ZnTe3, with Te at 0.12 Å beneath it as cut"]}, "method": {"name": "r²SCAN+rVV10 on a slab, with HSE06 for the band edges that are marked so", "program": "dft", "known_error": "In our tests on ten faces, ionisation energies were on average 0.4 eV off in HSE06 and 0.8 in r²SCAN, and up to 1.1 and 1.7 too low (MgO), and seven faces' affinities 0.3 and 0.4 eV off on average, and up to 0.9 and 1.2; the surface energy is untested."}, "notes": ["Those differ slightly, which adds to the error of any difference between the runs, and can by itself fail a check.", "The cut breaks 3.5 Cd–Te (2.82 to 2.83 Å), 1.7 Mg–Te (2.77 Å) and 1.7 Zn–Te (2.64 Å) bonds per nm², for the two new faces together.", "The slab's two sides differ, so its energy and stress are their means, and any pair of numbers is in the order of the terminations.", "The slab is bare and stoichiometric. A learned potential (PET-OMat) chose its cut and starting positions, from which r²SCAN+rVV10 relaxed it, with its middle held. A reconstruction may have been missed.", "The remaining notes are on the crystal's structure and ground state.", "The gap in r²SCAN+rVV10 is typically 20 to 30% too narrow, by our tests.", "With spin–orbit coupling a gap in r²SCAN+rVV10 is usually too narrow, so it needn't be nearer the real one than the gap without."], "structure": {"cell": {"a": 6.387, "c": 12.766}, "sites": [["Mg", "2a", 0, 0, 0], ["Cd", "2b", 0, 0, 0.5], ["Cd", "2c", 0, 0.5, 0.25], ["Zn", "2d", 0, 0.5, 0.75], ["Te", "8g", 0.2345, 0.2593, 0.8711]], "relaxed_in": "r²SCAN+rVV10", "starting_structure": "a calculated one from the Open Quantum Materials Database", "slab": {"atoms": 64, "thickness_A": 18.1, "surface_cell": {"a": 6.39, "b": 18.06, "gamma": 90.0}}}, "values": {"mean_surface_energy_J_per_m2": 0.41, "ionisation_energy_eV": [5.66, 5.67], "electron_affinity_eV": [3.91, 3.92], "ionisation_energy_hse06_eV": [5.89, 5.9], "electron_affinity_hse06_eV": [3.75, 3.76], "mean_tensile_surface_stress_averaged_over_directions_N_per_m": 0.2, "outer_atoms_move_out_from_slab_middle_A": [{"Te": 0.21}, {"Te": 0.2, "Zn": -0.59, "Cd": -0.58, "Mg": -0.55}]}, "ground_state": {"method": "r²SCAN+rVV10", "program": "dft", "energy_above_hull_meV_per_atom": 8, "magnetic_order": "none"}, "notes_on_the_results": {"notes": ["The values leave out spin–orbit coupling, which takes the crystal's gap from 1.75 to 1.49 eV, and can move both band edges."]}, "run_times": {"this_property": ["The learned potential PET-OMat, first guess at the structure, which DFT may not use (8 atoms): 8 s on 4 vCPUs (AMD EPYC).", "The learned potential PET-OMat, screening and relaxations of candidate slabs, 3 runs (at most 128 atoms): from 44 s (1 face) to 3.8 min (14 faces) on 16 vCPUs (AMD EPYC), summing to 5.8 min.", "r²SCAN+rVV10 single point, 12 runs: from 19 s (24 atoms, 16 k-points, cell with vacuum) to 2.6 min (48 atoms, 36 k-points, cell with vacuum) on 16 vCPUs, summing to 12 min.", "r²SCAN+rVV10 single point, 7 runs: from 6 s (8 atoms, 4×4×4 k-mesh) to 34 s (16 atoms, 36 k-points) on 4 vCPUs, summing to 2.6 min.", "r²SCAN+rVV10 relaxation in a fixed cell, 5 runs (cell with vacuum): from 24 s (40 atoms, 3 k-points, 4 steps) to 87 s (64 atoms, 3 k-points, 5 steps) on 16 vCPUs (AMD EPYC), summing to 4.3 min.", "r²SCAN+rVV10 relaxation in a fixed cell (16 atoms, 9 k-points, cell with vacuum, 6 steps): 53 s on 4 vCPUs (AMD EPYC 9R14).", "r²SCAN+rVV10 single point with band energies, 3 runs (cell with vacuum): from 39 s (24 atoms, 16 k-points, bands at 20 k-points) to 3.0 min (64 atoms, 8 k-points, bands at 11 k-points) on 16 vCPUs (AMD EPYC), summing to 5.1 min.", "r²SCAN+rVV10 single point with band energies (8 atoms, 32 k-points, bands at 1 k-point): 7 s on 4 vCPUs (AMD EPYC).", "HSE06 single point with band energies (8 atoms, 32 k-points, bands at 1 k-point): 17 s on 16 vCPUs (AMD EPYC).", "HSE06 single point, 4 runs (cell with vacuum): from 3.8 min (16 atoms, 4 k-points) to 30 min (32 atoms, 4 k-points) on 16 vCPUs (AMD EPYC), summing to 57 min.", "r²SCAN+rVV10 relaxation in a fixed cell, 2 runs (4 k-points, cell with vacuum): 3.6 min (32 atoms, 5 steps) and 15 min (48 atoms, 9 steps) on 16 vCPUs (AMD EPYC).", "r²SCAN+rVV10 single point, 3 runs (cell with vacuum): from 79 s (32 atoms, 4 k-points) to 4.9 min (48 atoms, 9 k-points) on 16 vCPUs (AMD EPYC), summing to 8.0 min.", "r²SCAN+rVV10 single point with band energies (48 atoms, 9 k-points, bands at 14 k-points, cell with vacuum): 8.6 min on 16 vCPUs (AMD EPYC).", "Together these used 32 vCPU-hours.", "These runs were for 4 cuts of its faces together."]}}